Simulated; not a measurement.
{"material": "Na(110) on Ti-ended Ti₂AlN(0001) (211 MAX structure)", "family": "metal films on conducting carbides and nitrides", "design": {"metal": "Na(110)", "substrate": "Ti2AlN(0001):Ti"}, "interface": "Na(110) on Ti-ended Ti₂AlN(0001) (211 MAX structure)", "metal_structure": "bcc", "model": "A clean film on a clean face, at 0 K. It is strained to a common cell with at least six of its atoms to a layer, and never to a smaller one or a multiple of that, even where the two lattices match, so it usually meets the face at many different sites. The work of adhesion is the work to part them, or twice the metal's surface energy if that is less. The contact angle follows from it by the Young–Dupré equation.", "method": "r²SCAN+rVV10 with PAW at 450 eV, in the DFT code. The learned potential PET-MAD searched for the face's reconstruction and the film's placing, and DFT relaxed the lowest that it found, with the ceramic's lower half held and the film's outer layers rigid. There is no dipole correction. Each material's crystal and surface energy, and an insulator's band edges, were calculated once beforehand, and aren't among this design's timed runs.", "check_against_measurements": {"summary": "The work of adhesion was compared with published wetting, mostly read at second hand (Samsonov 1980, Xiao 1996, Nicholas 1998, Frage 2002, and others). Nearly all is of liquid drops, whose works were divided by 0.78, the median ratio of the liquids' measured tensions to the calculated surface energies. Only six pairs on these crystals were scored, too few for a verdict. Changes between Ag, Cu, Co and Ni on TiN were 0.89 J/m² off, against 1.68 for predicting none. The one change of substrate was 2.7 J/m² off, against a single doubtful angle for Co on ZrN, so the least change is supported only for a change of metal. On TiN and TiC, Ag, Cu, Co and Sn came out 0.5 to 1.2 J/m² too high. Pairs that reacted in the laboratory or were disputed were left out, though some are allowed here, such as Co on TiC. The angle was not scored, and the height is unchecked. Those six are all on the rock salt structure. Two that were found later, Cu on Mo₂C and Ag on Ti₂SnC, were missed by 0.1 and 0.2 J/m². The second was calculated to wet fully, so its value is just twice silver's surface energy. The other structures are unchecked, as are films of Sb, Bi and compounds.", "properties": {"work of adhesion": {"bar": "missed, with an error in a change of 1.30 J/m² where at most 0.45 was allowed, on 4 independent changes where 8 were needed", "least_change_taken_as_resolved": "1.5 J/m²"}}}, "warnings": ["This face's ending names its highest atoms, or an ionic crystal's highest cation, which needn't make up its whole outer plane."], "work_of_adhesion_J_per_m2": 0.53, "work_to_part_J_per_m2": 1.41, "work_to_part_before_sides_relax_J_per_m2": 1.43, "work_to_part_by_PET_MAD_J_per_m2": 1.5, "given_back_as_sides_relax_J_per_m2": {"film": 0.01, "ceramic": 0.01}, "contact_angle_degrees": 0, "metal_surface_energy_J_per_m2": 0.26, "ceramic_surface_energy_mean_of_both_faces_J_per_m2": 2.55, "first_layer_above_highest_ceramic_atom_angstrom": 2.85, "first_layer_to_nearest_ceramic_atom": {"Na–Al": {"least_angstrom": 7.49, "mean_angstrom": 7.52, "film_atoms": 7, "film_atoms_near_the_least": 7, "near_means_within_angstrom": 0.35}, "Na–Ti": {"least_angstrom": 2.99, "mean_angstrom": 3.12, "film_atoms": 7, "film_atoms_near_the_least": 7, "near_means_within_angstrom": 0.35}, "Na–N": {"least_angstrom": 4.02, "mean_angstrom": 4.15, "film_atoms": 7, "film_atoms_near_the_least": 7, "near_means_within_angstrom": 0.35}}, "in_the_top_angstrom_of_a_cell_of_the_bare_face": "1 Ti", "area_angstrom2": 91.7, "film_principal_strains": [0.0479, -0.0018], "angle_as_laid_between_film_shortest_in_plane_bond_and_face_shortest_repeat_degrees": 23.4, "k_mesh": [4, 2, 1], "crystals": ["Ti₂AlN is indexed in P63/mmc, with a = 2.971 Å, c = 13.601 Å, as DFT relaxed it. It started from the Materials Project's entry mp-4978, which PET-MAD relaxed first."], "structure_relaxed_by_PET_MAD": {"cell_angstrom": [[5.942, 0.0, 0.0], [2.971, 15.437, 0.0], [0.0, 0.0, 34.281]], "elements": ["Al", "Al", "Al", "Al", "Al", "Al", "Al", "Al", "Al", "Al", "Al", "Al", "Ti", "Ti", "Ti", "Ti", "Ti", "Ti", "Ti", "Ti", "Ti", "Ti", "Ti", "Ti", "N", "N", "N", "N", "N", "N", "N", "N", "N", "N", "N", "N", "Ti", "Ti", "Ti", "Ti", "Ti", "Ti", "Ti", "Ti", "Ti", "Ti", "Ti", "Ti", "Al", "Al", "Al", "Al", "Al", "Al", "Al", "Al", "Al", "Al", "Al", "Al", "Ti", "Ti", "Ti", "Ti", "Ti", "Ti", "Ti", "Ti", "Ti", "Ti", "Ti", "Ti", "N", "N", "N", "N", "N", "N", "N", "N", "N", "N", "N", "N", "Ti", "Ti", "Ti", "Ti", "Ti", "Ti", "Ti", "Ti", "Ti", "Ti", "Ti", "Ti", "Na", "Na", "Na", "Na", "Na", "Na", "Na", "Na", "Na", "Na", "Na", "Na", "Na", "Na", "Na", "Na", "Na", "Na", "Na", "Na", "Na", "Na", "Na", "Na", "Na", "Na", "Na", "Na"], "positions_angstrom": [[5.942, 1.715, 5.5], [2.971, 1.715, 5.5], [1.486, 4.288, 5.5], [4.456, 4.288, 5.5], [2.971, 6.861, 5.5], [7.427, 9.434, 5.5], [5.942, 6.861, 5.5], [4.456, 9.434, 5.5], [2.971, 12.007, 5.5], [5.942, 12.007, 5.5], [4.456, 14.58, 5.5], [7.427, 14.58, 5.5], [1.486, 0.858, 7.725], [4.456, 0.858, 7.725], [2.971, 3.43, 7.725], [5.942, 3.43, 7.725], [4.456, 6.003, 7.725], [2.971, 8.576, 7.725], [1.486, 6.003, 7.725], [5.942, 8.576, 7.725], [4.456, 11.149, 7.725], [7.427, 11.149, 7.725], [5.942, 13.722, 7.725], [2.971, 13.722, 7.725], [2.971, 15.437, 8.906], [5.942, 15.437, 8.906], [1.486, 2.573, 8.906], [4.456, 2.573, 8.906], [2.971, 5.146, 8.906], [1.486, 7.718, 8.906], [5.942, 5.146, 8.906], [4.456, 7.718, 8.906], [2.971, 10.291, 8.906], [5.942, 10.291, 8.906], [4.456, 12.864, 8.906], [7.427, 12.864, 8.906], [5.942, 1.715, 10.068], [2.971, 1.715, 10.068], [1.486, 4.288, 10.068], [4.456, 4.288, 10.068], [2.971, 6.861, 10.068], [7.427, 9.434, 10.068], [5.942, 6.861, 10.068], [4.456, 9.434, 10.068], [2.971, 12.007, 10.068], [5.942, 12.007, 10.068], [4.456, 14.58, 10.068], [7.427, 14.58, 10.068], [1.487, 0.859, 12.298], [4.456, 0.858, 12.3], [2.973, 3.43, 12.299], [5.941, 3.431, 12.299], [4.457, 6.004, 12.299], [2.972, 8.575, 12.298], [1.487, 6.005, 12.3], [5.942, 8.575, 12.299], [4.457, 11.15, 12.296], [7.427, 11.15, 12.298], [5.944, 13.723, 12.299], [2.97, 13.724, 12.298], [5.938, 1.711, 14.543], [2.977, 1.708, 14.543], [1.488, 4.287, 14.545], [4.457, 4.279, 14.539], [2.971, 6.856, 14.542], [7.426, 9.43, 14.546], [5.945, 6.859, 14.546], [4.459, 9.424, 14.533], [2.963, 12.004, 14.535], [5.949, 12.004, 14.54], [4.461, 14.576, 14.541], [7.426, 14.573, 14.546], [8.915, 15.433, 15.681], [5.942, 15.429, 15.688], [1.486, 2.573, 15.678], [4.46, 2.561, 15.689], [2.968, 5.139, 15.684], [7.428, 7.721, 15.686], [5.947, 5.145, 15.681], [4.461, 7.71, 15.683], [2.965, 10.286, 15.672], [5.945, 10.287, 15.678], [4.458, 12.862, 15.669], [7.427, 12.859, 15.687], [1.481, 0.868, 16.841], [4.455, 0.831, 16.869], [2.975, 3.412, 16.859], [5.942, 3.435, 16.859], [4.451, 5.978, 16.838], [2.983, 8.569, 16.85], [1.487, 6.018, 16.867], [5.937, 8.576, 16.873], [4.442, 11.141, 16.803], [7.424, 11.143, 16.878], [5.939, 13.706, 16.873], [2.98, 13.715, 16.848], [10.709, 2.339, 19.775], [7.752, 4.494, 19.766], [10.756, 6.777, 19.807], [7.754, 8.899, 19.81], [10.789, 11.076, 19.772], [7.775, 13.241, 19.805], [7.803, -0.041, 19.812], [4.843, 0.053, 22.865], [7.807, 2.26, 22.858], [10.782, 4.485, 22.875], [7.815, 6.678, 22.882], [10.783, 8.89, 22.89], [7.819, 11.076, 22.92], [10.784, 13.264, 22.887], [10.787, 2.258, 25.805], [7.816, 4.463, 25.805], [10.787, 6.668, 25.805], [7.816, 8.874, 25.805], [10.787, 11.079, 25.805], [7.816, 13.284, 25.805], [7.816, 0.052, 25.805], [4.845, 0.052, 28.781], [7.816, 2.258, 28.781], [10.787, 4.463, 28.781], [7.816, 6.668, 28.781], [10.787, 8.874, 28.781], [7.816, 11.079, 28.781], [10.787, 13.284, 28.781]]}, "structure_relaxed_by_DFT": {"cell_angstrom": [[5.942, 0.0, 0.0], [2.971, 15.437, 0.0], [0.0, 0.0, 34.281]], "elements": ["Al", "Al", "Al", "Al", "Al", "Al", "Al", "Al", "Al", "Al", "Al", "Al", "Ti", "Ti", "Ti", "Ti", "Ti", "Ti", "Ti", "Ti", "Ti", "Ti", "Ti", "Ti", "N", "N", "N", "N", "N", "N", "N", "N", "N", "N", "N", "N", "Ti", "Ti", "Ti", "Ti", "Ti", "Ti", "Ti", "Ti", "Ti", "Ti", "Ti", "Ti", "Al", "Al", "Al", "Al", "Al", "Al", "Al", "Al", "Al", "Al", "Al", "Al", "Ti", "Ti", "Ti", "Ti", "Ti", "Ti", "Ti", "Ti", "Ti", "Ti", "Ti", "Ti", "N", "N", "N", "N", "N", "N", "N", "N", "N", "N", "N", "N", "Ti", "Ti", "Ti", "Ti", "Ti", "Ti", "Ti", "Ti", "Ti", "Ti", "Ti", "Ti", "Na", "Na", "Na", "Na", "Na", "Na", "Na", "Na", "Na", "Na", "Na", "Na", "Na", "Na", "Na", "Na", "Na", "Na", "Na", "Na", "Na", "Na", "Na", "Na", "Na", "Na", "Na", "Na"], "positions_angstrom": [[5.942, 1.715, 5.5], [2.971, 1.715, 5.5], [1.486, 4.288, 5.5], [4.456, 4.288, 5.5], [2.971, 6.861, 5.5], [7.427, 9.434, 5.5], [5.942, 6.861, 5.5], [4.456, 9.434, 5.5], [2.971, 12.007, 5.5], [5.942, 12.007, 5.5], [4.456, 14.58, 5.5], [7.427, 14.58, 5.5], [1.486, 0.858, 7.725], [4.456, 0.858, 7.725], [2.971, 3.43, 7.725], [5.942, 3.43, 7.725], [4.456, 6.003, 7.725], [2.971, 8.576, 7.725], [1.486, 6.003, 7.725], [5.942, 8.576, 7.725], [4.456, 11.149, 7.725], [7.427, 11.149, 7.725], [5.942, 13.722, 7.725], [2.971, 13.722, 7.725], [2.971, 15.437, 8.906], [5.942, 15.437, 8.906], [1.486, 2.573, 8.906], [4.456, 2.573, 8.906], [2.971, 5.146, 8.906], [1.486, 7.718, 8.906], [5.942, 5.146, 8.906], [4.456, 7.718, 8.906], [2.971, 10.291, 8.906], [5.942, 10.291, 8.906], [4.456, 12.864, 8.906], [7.427, 12.864, 8.906], [5.942, 1.715, 10.068], [2.971, 1.715, 10.068], [1.486, 4.288, 10.068], [4.456, 4.288, 10.068], [2.971, 6.861, 10.068], [7.427, 9.434, 10.068], [5.942, 6.861, 10.068], [4.456, 9.434, 10.068], [2.971, 12.007, 10.068], [5.942, 12.007, 10.068], [4.456, 14.58, 10.068], [7.427, 14.58, 10.068], [1.486, 0.858, 12.295], [4.458, 0.858, 12.296], [2.969, 3.432, 12.295], [5.945, 3.432, 12.295], [4.459, 6.006, 12.296], [2.967, 8.58, 12.296], [1.485, 6.004, 12.295], [5.946, 8.578, 12.295], [4.458, 11.152, 12.296], [7.427, 11.148, 12.296], [5.943, 13.724, 12.296], [2.972, 13.725, 12.296], [5.942, 1.713, 14.54], [2.973, 1.714, 14.541], [1.486, 4.288, 14.542], [4.458, 4.284, 14.538], [2.968, 6.859, 14.539], [7.425, 9.435, 14.547], [5.947, 6.862, 14.541], [4.46, 9.429, 14.537], [2.966, 12.004, 14.54], [5.949, 12.007, 14.543], [4.459, 14.577, 14.538], [7.426, 14.579, 14.545], [8.913, 15.438, 15.714], [5.942, 15.435, 15.717], [1.487, 2.578, 15.714], [4.46, 2.566, 15.714], [2.966, 5.143, 15.712], [7.427, 7.722, 15.72], [5.947, 5.147, 15.713], [4.46, 7.715, 15.709], [2.966, 10.29, 15.712], [5.946, 10.291, 15.718], [4.46, 12.866, 15.709], [7.429, 12.862, 15.721], [1.483, 0.869, 16.827], [4.454, 0.848, 16.852], [2.979, 3.428, 16.843], [5.945, 3.435, 16.844], [4.453, 5.993, 16.82], [2.983, 8.574, 16.832], [1.484, 6.013, 16.857], [5.937, 8.578, 16.859], [4.451, 11.151, 16.808], [7.428, 11.147, 16.874], [5.941, 13.719, 16.857], [2.982, 13.726, 16.834], [10.726, 2.298, 19.712], [7.752, 4.512, 19.713], [10.744, 6.799, 19.735], [7.757, 8.931, 19.719], [10.81, 11.073, 19.77], [7.78, 13.224, 19.719], [7.797, -0.072, 19.731], [4.838, 0.043, 22.783], [7.808, 2.258, 22.777], [10.778, 4.485, 22.789], [7.81, 6.69, 22.798], [10.788, 8.891, 22.832], [7.814, 11.08, 22.812], [10.787, 13.27, 22.828], [10.787, 2.259, 25.825], [7.816, 4.464, 25.825], [10.787, 6.67, 25.825], [7.816, 8.875, 25.825], [10.787, 11.08, 25.825], [7.816, 13.286, 25.825], [7.816, 0.054, 25.825], [4.845, 0.054, 28.802], [7.816, 2.259, 28.802], [10.787, 4.464, 28.802], [7.816, 6.67, 28.802], [10.787, 8.875, 28.802], [7.816, 11.08, 28.802], [10.787, 13.286, 28.802]]}, "work_of_adhesion_is_capped": "The calculated work to part is larger than the metal's own work of cohesion, so the work of adhesion is the latter. The work to part is the interface's, and a margin of under about 0.1 J/m² doesn't settle which would break first.", "run_times": ["search of a film's placings with PET-MAD (124 atoms): 65 s on 16 vCPUs (AMD EPYC).", "r²SCAN+rVV10 relaxation of a slab, 5 runs (28 to 124 atoms): 21 to 212 s each on 16 vCPUs (AMD EPYC)."]}